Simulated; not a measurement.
{"formula": "Ru2TiGe", "space_group": "Fm-3m", "property": "relaxed structure and ground state", "method": {"name": "r²SCANh", "program": "dft", "in_general": "The crystal is relaxed with density functional theory in a plane-wave PAW code, using r²SCANh, a hybrid of r²SCAN with a tenth of exact exchange, with spin. DFT starts from a learned potential's guess (PET-MAD or PET-OMat) where that lies near the starting structure, and from the starting structure too where the guess goes far. A few collinear magnetic orders are tried wherever a moment survives, and the relaxation keeps the starting symmetry unless such an order lowers it. All this is at 0 K, for perfectly ordered crystals, without zero-point energy, spin–orbit coupling, a Hubbard U or long-range dispersion forces. Here r²SCAN relaxes each crystal first and searches its magnetic orders. r²SCANh then relaxes it again on a coarser k-mesh, and its energy is corrected to the usual mesh by the change that r²SCAN shows between the two. That leaves an error of about 2 meV per atom in an insulator, and up to 20 in a metal. Where both functionals give a crystal no moments and a gap of over 0.15 eV, and r²SCAN shows that the coarser mesh displaces its structure, that is corrected in the same way."}, "structure": {"cell": {"a": 6.019}, "sites": [["Ru", "8c", 0.25, 0.25, 0.25], ["Ti", "4a", 0, 0, 0], ["Ge", "4b", 0.5, 0.5, 0.5]], "relaxed_in": "r²SCANh", "starting_structure": "a calculated one from the Materials Cloud three-dimensional crystals database, as copied in the data set Massive Atomic Diversity", "before_relaxation": {"space_group": "Fm-3m", "cell": {"a": 6.007}, "sites": [["Ru", "8c", 0.25, 0.25, 0.25], ["Ti", "4a", 0, 0, 0], ["Ge", "4b", 0.5, 0.5, 0.5]]}}, "values": {"volume_Å3_per_atom": 13.63, "density_g_per_cm3": 9.83, "band_gap_eV": 0.61, "least_direct_gap_eV": 0.87, "magnetic_order": "none"}, "notes_on_the_results": {"notes": ["Relaxed Ru₂TiGe: space group Fm-3m, 4 atoms in the primitive cell, 13.63 Å³ per atom, 9.83 g/cm³", "Neighbours: Ru has 4 Ti at 2.61 Å, 4 Ge at 2.61 Å and 6 Ru at 3.01 Å. Ti has 8 Ru at 2.61 Å and 6 Ge at 3.01 Å. Ge has 8 Ru at 2.61 Å and 6 Ti at 3.01 Å.", "Formation energy: −0.901 eV per atom, from hcp Ru (space group P6_3/mmc), hcp Ti (space group P6_3/mmc) and Ge (space group Fd-3m).", "Magnetism: no moments. No lower state with moments came from a search in r²SCAN, or from a start with high spins in r²SCANh.", "r²SCAN had relaxed the crystal to 13.77 Å³ per atom.", "Band gap (r²SCANh): 0.61 eV, indirect, from Γ to X. The least direct gap is 0.87 eV, at Γ. On this structure r²SCAN's gap is 0.05 eV, and its least direct gap is 0.41 eV."]}, "run_times": {"this_calculation": ["r²SCAN single point, 7 runs (4 atoms): from 2 s (8×8×8 k-mesh, light settings) to 7 s (6×6×6 k-mesh, spin-polarised) on 4 vCPUs, summing to 32 s.", "r²SCAN relaxation, 2 runs (4 atoms, 4 steps): 7 s (9×9×9 k-mesh) and 14 s (16×16×16 k-mesh) on 4 vCPUs (Intel Xeon).", "r²SCANh single point, 3 runs (4 atoms): from 9 s (432 k-points) to 12 s (7×7×7 k-mesh) on 16 vCPUs, summing to 32 s.", "r²SCANh single point (4 atoms, 432 k-points, spin-polarised): 29 s on 16 vCPUs (AMD EPYC).", "r²SCANh relaxation (4 atoms, 432 k-points, 4 steps): 35 s on 16 vCPUs (Intel Xeon).", "r²SCAN single point with band energies, 2 runs (4 atoms, 9×9×9 k-mesh): 3 s (bands at 5 k-points) and 5 s (bands at 145 k-points) on 4 vCPUs (AMD EPYC).", "r²SCANh single point with band energies, 2 runs (4 atoms, 7×7×7 k-mesh): 22 s (bands at 1 k-point) and 24 s (bands at 2 k-points) on 16 vCPUs (Intel Xeon).", "Together these used 42 vCPU-minutes."]}}